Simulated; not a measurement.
{"formula": "HgTeO3", "space_group": "P-1", "property": "infrared spectrum", "method": {"name": "r²SCAN, from the harmonic vibrations at Γ and the Born charges", "program": "dft", "known_error": "In our tests of r²SCAN on 200 measured infrared and Raman lines of 41 crystals, half of the frequencies were within 1.6% and nine in ten within 7%, soft ones worst, but no intensity was compared with a measurement."}, "notes": ["By symmetry, the optical modes are 30Ag, seen in Raman spectra alone; and 27Au, seen in infrared spectra alone.", "Only a few kinds of bond are examined in naming a mode's motion, so it may also stretch others.", "The lines are at their harmonic, transverse frequencies. Stability away from Γ wasn't calculated. Intensities are areas, averaged over directions and for a mole of the formula as it's written. A relative one has the largest as 100, and is null where symmetry forbids the line. Only the main shares of the kinetic energy are given.", "The values leave out spin–orbit coupling.", "The remaining notes are on the crystal's structure and ground state.", "The gap in r²SCAN is typically 20 to 30% too narrow, by our tests."], "caution": "The crystal's structure or ground state is in some doubt; see the notes after the results.", "structure": {"cell": {"a": 6.229, "b": 7.403, "c": 7.597, "alpha": 93.35, "beta": 114.26, "gamma": 92.45}, "sites": [["Hg", "2i", 0.0497, 0.2213, 0.3432], ["Hg", "2i", 0.4324, 0.5615, 0.7324], ["Te", "2i", 0.0046, 0.3474, 0.8238], ["Te", "2i", 0.471, 0.0226, 0.7413], ["O", "2i", 0.2009, 0.5097, 0.362], ["O", "2i", 0.2023, 0.5449, 0.9841], ["O", "2i", 0.2207, 0.3228, 0.6954], ["O", "2i", 0.2523, 0.9598, 0.4854], ["O", "2i", 0.2655, 0.9448, 0.8521], ["O", "2i", 0.3652, 0.1966, 0.2215]], "relaxed_in": "r²SCAN", "starting_structure": "a calculated one from the Materials Project"}, "values": {"infrared_active_lines": 27, "strongest_line_cm-1": 609, "its_intensity_km_per_mol": 522, "total_intensity_km_per_mol": 3114, "highest_polar_longitudinal_frequency_cm-1": 737, "lines": [{"frequency_cm-1": 38, "symmetry": "Ag", "relative_intensity": null, "raman_active": true, "kinetic_energy": "Hg 85%"}, {"frequency_cm-1": 45, "symmetry": "Ag", "relative_intensity": null, "raman_active": true, "kinetic_energy": "Hg 73%, Te 23%"}, {"frequency_cm-1": 46, "symmetry": "Au", "relative_intensity": 1, "raman_active": false, "kinetic_energy": "Hg 65%, Te 22%"}, {"frequency_cm-1": 51, "symmetry": "Ag", "relative_intensity": null, "raman_active": true, "kinetic_energy": "Hg 78%, Te 16%"}, {"frequency_cm-1": 55, "symmetry": "Au", "relative_intensity": 3, "raman_active": false, "kinetic_energy": "Hg 72%, Te 22%"}, {"frequency_cm-1": 58, "symmetry": "Ag", "relative_intensity": null, "raman_active": true, "kinetic_energy": "Hg 86%"}, {"frequency_cm-1": 66, "symmetry": "Au", "relative_intensity": 3, "raman_active": false, "kinetic_energy": "Hg 49%, Te 40%"}, {"frequency_cm-1": 70, "symmetry": "Ag", "relative_intensity": null, "raman_active": true, "kinetic_energy": "Hg 79%, Te 16%"}, {"frequency_cm-1": 75, "symmetry": "Au", "relative_intensity": 2, "raman_active": false, "kinetic_energy": "Hg 47%, Te 28%, O 26%"}, {"frequency_cm-1": 81, "symmetry": "Au", "relative_intensity": 10, "raman_active": false, "kinetic_energy": "Hg 38%, Te 37%, O 26%"}, {"frequency_cm-1": 85, "symmetry": "Ag", "relative_intensity": null, "raman_active": true, "kinetic_energy": "Hg 77%, Te 16%"}, {"frequency_cm-1": 93, "symmetry": "Au", "relative_intensity": 6, "raman_active": false, "kinetic_energy": "Te 39%, O 33%, Hg 29%"}, {"frequency_cm-1": 97, "symmetry": "Ag", "relative_intensity": null, "raman_active": true, "kinetic_energy": "Te 55%, Hg 24%, O 20%"}, {"frequency_cm-1": 103, "symmetry": "Au", "relative_intensity": 9, "raman_active": false, "kinetic_energy": "Te 45%, Hg 36%, O 19%"}, {"frequency_cm-1": 103, "symmetry": "Ag", "relative_intensity": null, "raman_active": true, "kinetic_energy": "Te 50%, O 42%"}, {"frequency_cm-1": 106, "symmetry": "Au", "relative_intensity": 15, "raman_active": false, "kinetic_energy": "Te 47%, O 35%, Hg 19%"}, {"frequency_cm-1": 118, "symmetry": "Ag", "relative_intensity": null, "raman_active": true, "kinetic_energy": "Te 66%, O 22%"}, {"frequency_cm-1": 121, "symmetry": "Ag", "relative_intensity": null, "raman_active": true, "kinetic_energy": "Te 67%, O 21%"}, {"frequency_cm-1": 124, "symmetry": "Au", "relative_intensity": 9, "raman_active": false, "kinetic_energy": "O 42%, Hg 39%, Te 19%"}, {"frequency_cm-1": 137, "symmetry": "Au", "relative_intensity": 6, "raman_active": false, "kinetic_energy": "O 79%, Te 15%"}, {"frequency_cm-1": 143, "symmetry": "Ag", "relative_intensity": null, "raman_active": true, "kinetic_energy": "O 51%, Te 37%"}, {"frequency_cm-1": 156, "symmetry": "Ag", "relative_intensity": null, "raman_active": true, "kinetic_energy": "Te 57%, O 37%"}, {"frequency_cm-1": 174, "symmetry": "Ag", "relative_intensity": null, "raman_active": true, "kinetic_energy": "O 50%, Te 39%"}, {"frequency_cm-1": 189, "symmetry": "Ag", "relative_intensity": null, "raman_active": true, "kinetic_energy": "O 81%"}, {"frequency_cm-1": 198, "symmetry": "Au", "relative_intensity": 12, "raman_active": false, "kinetic_energy": "O 95%"}, {"frequency_cm-1": 210, "symmetry": "Au", "relative_intensity": 4, "raman_active": false, "kinetic_energy": "O 50%, Te 39%"}, {"frequency_cm-1": 223, "symmetry": "Ag", "relative_intensity": null, "raman_active": true, "kinetic_energy": "O 89%"}, {"frequency_cm-1": 232, "symmetry": "Au", "relative_intensity": 71, "raman_active": false, "kinetic_energy": "O 65%, Te 30%"}, {"frequency_cm-1": 245, "symmetry": "Ag", "relative_intensity": null, "raman_active": true, "kinetic_energy": "O 81%, Te 15%"}, {"frequency_cm-1": 261, "symmetry": "Au", "relative_intensity": 31, "raman_active": false, "kinetic_energy": "O 81%, Te 15%"}, {"frequency_cm-1": 266, "symmetry": "Ag", "relative_intensity": null, "raman_active": true, "kinetic_energy": "O 69%, Te 22%"}, {"frequency_cm-1": 273, "symmetry": "Au", "relative_intensity": 26, "raman_active": false, "kinetic_energy": "O 68%, Te 25%"}, {"frequency_cm-1": 312, "symmetry": "Au", "relative_intensity": 0, "raman_active": false, "kinetic_energy": "O 93%"}, {"frequency_cm-1": 315, "symmetry": "Ag", "relative_intensity": null, "raman_active": true, "kinetic_energy": "O 90%"}, {"frequency_cm-1": 326, "symmetry": "Ag", "relative_intensity": null, "raman_active": true, "kinetic_energy": "O 98%"}, {"frequency_cm-1": 327, "symmetry": "Au", "relative_intensity": 10, "raman_active": false, "kinetic_energy": "O 95%"}, {"frequency_cm-1": 354, "symmetry": "Ag", "relative_intensity": null, "raman_active": true, "kinetic_energy": "O 85%"}, {"frequency_cm-1": 374, "symmetry": "Au", "relative_intensity": 18, "raman_active": false, "kinetic_energy": "O 94%"}, {"frequency_cm-1": 375, "symmetry": "Ag", "relative_intensity": null, "raman_active": true, "kinetic_energy": "O 93%"}, {"frequency_cm-1": 398, "symmetry": "Au", "relative_intensity": 29, "raman_active": false, "kinetic_energy": "O 94%"}, {"frequency_cm-1": 437, "symmetry": "Ag", "relative_intensity": null, "raman_active": true, "kinetic_energy": "O 97%"}, {"frequency_cm-1": 457, "symmetry": "Au", "relative_intensity": 14, "raman_active": false, "kinetic_energy": "O 96%"}, {"frequency_cm-1": 463, "symmetry": "Ag", "relative_intensity": null, "raman_active": true, "kinetic_energy": "O 92%"}, {"frequency_cm-1": 474, "symmetry": "Au", "relative_intensity": 31, "raman_active": false, "kinetic_energy": "O 92%"}, {"frequency_cm-1": 477, "symmetry": "Ag", "relative_intensity": null, "raman_active": true, "kinetic_energy": "O 97%"}, {"frequency_cm-1": 532, "symmetry": "Ag", "relative_intensity": null, "raman_active": true, "kinetic_energy": "O 92%", "motion": "stretches Te–O"}, {"frequency_cm-1": 555, "symmetry": "Au", "relative_intensity": 60, "raman_active": false, "kinetic_energy": "O 95%", "motion": "stretches Te–O"}, {"frequency_cm-1": 609, "symmetry": "Au", "relative_intensity": 100, "raman_active": false, "kinetic_energy": "O 91%", "motion": "stretches Te–O"}, {"frequency_cm-1": 630, "symmetry": "Ag", "relative_intensity": null, "raman_active": true, "kinetic_energy": "O 93%", "motion": "stretches Te–O"}, {"frequency_cm-1": 646, "symmetry": "Au", "relative_intensity": 58, "raman_active": false, "kinetic_energy": "O 90%", "motion": "stretches Te–O"}, {"frequency_cm-1": 646, "symmetry": "Ag", "relative_intensity": null, "raman_active": true, "kinetic_energy": "O 90%", "motion": "stretches Te–O"}, {"frequency_cm-1": 660, "symmetry": "Ag", "relative_intensity": null, "raman_active": true, "kinetic_energy": "O 90%", "motion": "stretches Te–O"}, {"frequency_cm-1": 661, "symmetry": "Au", "relative_intensity": 20, "raman_active": false, "kinetic_energy": "O 90%", "motion": "stretches Te–O"}, {"frequency_cm-1": 698, "symmetry": "Ag", "relative_intensity": null, "raman_active": true, "kinetic_energy": "O 93%", "motion": "stretches Te–O"}, {"frequency_cm-1": 703, "symmetry": "Ag", "relative_intensity": null, "raman_active": true, "kinetic_energy": "O 93%", "motion": "stretches Te–O"}, {"frequency_cm-1": 704, "symmetry": "Au", "relative_intensity": 41, "raman_active": false, "kinetic_energy": "O 92%", "motion": "stretches Te–O"}, {"frequency_cm-1": 726, "symmetry": "Au", "relative_intensity": 6, "raman_active": false, "kinetic_energy": "O 92%", "motion": "stretches Te–O"}]}, "ground_state": {"method": "r²SCAN", "program": "dft", "energy_above_hull_meV_per_atom": 12, "magnetic_order": "none"}, "notes_on_the_results": {"notes": ["The Born charges, as means over directions and each element's atoms, are 2.48 for Hg, 3.70 for Te and −2.06 for O. A line's dipole needn't follow from the mean Born charges, since their principal values run from 1.67 to 3.03 for Hg, from 2.27 to 5.43 for Te and from −3.34 to −1.12 for O.", "The remaining notes are on the crystal's structure and ground state.", "Only estimates put some other structures of this formula higher, so one may still be lower. They rest partly on a stored DFT result in the DFT code's r²SCAN+rVV10, shifted by a fit to the scale of the DFT code's r²SCAN, and partly on a structure that a learned potential relaxed, and DFT didn't."]}, "run_times": {"this_property": ["r²SCAN DFPT Γ-point phonons, permittivity and Born charges with their ground state (20 atoms, 48 k-points, further k-points of its own for the field's response): 6 s on one H100 GPU."]}}